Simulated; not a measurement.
{"formula": "LuPt2Si2", "space_group": "I4/mmm", "property": "orbital make-up of the electronic states", "method": {"name": "r²SCAN, with Löwdin's projections of the states", "program": "our DFT code", "known_error": "In our tests on 61 crystals, our DFT code and VASP agreed within 0.05 eV on a centre and 1 point on a share nine times in ten, but another choice of orbitals often changes a share by 10 to 60% of itself, and typically moves a centre by 0.1 eV, or by 0.3 for an early metal's d and 0.7 for a metal's p."}, "notes": ["Our DFT code projects the states on free atoms' orbitals, made orthogonal by Löwdin's method, and our own script averages over energy, so counts and shares are approximate.", "A shell's centre is the mean energy of the middle 80% of its filled states, over all its element's atoms, and its marks are the means around their 10% and 90% points. Its count includes its share of the bonds, so a formally empty shell has one too.", "Energies are from the Fermi level, and states are counted down to −12 eV, or −17 for Lu 5d and Si 3p. A shell may have gaps between its marks, so its centre is a mean and needn't be a level. Weight in a distant band can pull a mark far out, and the centre too.", "Densities of states are of both spins, and are converged to about 5%, except beside narrow peaks and in dips. Those at the Fermi level are averaged over about 0.1 eV, so beside a steep edge they take in its tail.", "The rest of the states lies in shells that aren't named, such as most elements' outer s, or in no orbital, as between the atoms. Most metals' empty p shells aren't projected on, so their neighbours' counts and shares take in part of that weight.", "The d shell of Lu is wide enough to take in part of the neighbours' states, so its weight in the filled states and at the Fermi level can be too high.", "r²SCAN puts Lu's filled 4f levels too high, so their centre is too shallow.", "These states are calculated without spin–orbit coupling, which would split Lu 4f and Pt 5d."], "caution": "The crystal's structure or ground state is in some doubt; see the notes after the results.", "values": {"filled_shells": {"Lu 5d": {"electrons_per_atom": 2.2, "centre_eV": -3.4, "lower_mark_eV": -9.2, "upper_mark_eV": -0.3}, "Lu 4f": {"electrons_per_atom": 14.0, "centre_eV": -5.43, "lower_mark_eV": -5.5, "upper_mark_eV": -5.3}, "Pt 5d": {"electrons_per_atom": 9.0, "centre_eV": -4.48, "lower_mark_eV": -6.8, "upper_mark_eV": -1.9}, "Si 3p": {"electrons_per_atom": 3.0, "centre_eV": -4.68, "lower_mark_eV": -8.0, "upper_mark_eV": -1.0}}, "states_at_the_fermi_level_per_eV_per_atom": 0.52, "mean_states_per_eV_per_atom_in_ranges_from_the_fermi_level": {"−1.5 to 0 eV": 0.44, "−0.3 to 0 eV": 0.62, "0 to 0.3 eV": 0.4, "0 to 1.5 eV": 0.3}, "shares_at_the_fermi_level_percent": {"Pt 5d": 38, "Si 3p": 26, "Lu 5d": 24, "the rest": 13}, "states_at_the_fermi_level_per_eV_per_atom_of_its_element": {"Lu 5d": 0.62, "Lu 4f": 0.002, "Pt 5d": 0.49, "Si 3p": 0.33}}, "structure": {"cell": {"a": 4.141, "c": 9.752}, "sites": [["Lu", "2a", 0, 0, 0], ["Pt", "4d", 0, 0.5, 0.25], ["Si", "4e", 0, 0, 0.3828]], "relaxed_in": "r²SCAN", "starting_structure": "a calculated one from the Materials Project"}, "ground_state": {"method": "r²SCAN", "program": "our DFT code", "energy_above_hull_meV_per_atom": 62, "magnetic_order": "none"}, "notes_on_the_results": {"notes": ["Within 1.5 eV of the Fermi level the density of states, per eV and atom and averaged over about 0.1 eV, is highest (0.63) at −0.15 eV. It stays above half of that from −0.97 to +0.38 eV. Within 1.5 eV of the Fermi level it is lowest (0.19) at the upper end of that range.", "The remaining notes are on the crystal's structure and ground state.", "The crystal lies 62 meV per atom above another structure of this formula, one built by analogy with a form of ErPt₂Si₂, in space group P4/nmm."]}, "run_times": {"this_property": ["Our DFT code, r²SCAN single point with density of states (5 atoms, 9×9×9 k-mesh, 17×17×17 k-mesh for the density of states): 30 s on 4 vCPUs (AMD EPYC)."]}}